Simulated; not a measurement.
{"formula": "La2Fe3Co", "space_group": "R-3m", "property": "orbital make-up of the electronic states", "method": {"name": "r²SCAN, with Löwdin's projections of the states", "program": "our DFT code", "known_error": "In our tests on 61 crystals, our DFT code and VASP agreed within 0.05 eV on a centre and 1 point on a share nine times in ten, but another choice of orbitals often changes a share by 10 to 60% of itself, and typically moves a centre by 0.1 eV, or by 0.3 for an early metal's d and 0.7 for a metal's p."}, "notes": ["Our DFT code projects the states on free atoms' orbitals, made orthogonal by Löwdin's method, and our own script averages over energy, so counts and shares are approximate.", "A shell's centre is the mean energy of the middle 80% of its filled states, over all its element's atoms, and its marks are the means around their 10% and 90% points. Its count includes its share of the bonds, so a formally empty shell has one too.", "Energies are from the Fermi level, and states are counted down to −12 eV, or −17 for La 5d. A shell may have gaps between its marks, so its centre is a mean and needn't be a level. Weight in a distant band can pull a mark far out, and the centre too.", "Densities of states are of both spins, and are converged to about 5%, except beside narrow peaks and in dips. Those at the Fermi level are averaged over about 0.1 eV, so beside a steep edge they take in its tail.", "The rest of the states lies in shells that aren't named, such as most elements' outer s, or in no orbital, as between the atoms. Most metals' empty p shells aren't projected on, so their neighbours' counts and shares take in part of that weight.", "The d shell of La is wide enough to take in part of the neighbours' states, so its weight in the filled states and at the Fermi level can be too high.", "The f shell of La is empty in the free atom, so its count is mixed in from other states, and its weight in the filled states and at the Fermi level depends much on the projection.", "The remaining notes are on the crystal's structure and ground state.", "r²SCAN puts the magnetic metals Cr, Fe and Co too low in energy beside many of their compounds, so one that has been made can seem unstable, most of all where that element is among its competing phases.", "r²SCAN can give a metal moments that are too large, or that the real one lacks, and can choose the wrong order."], "values": {"filled_shells": {"La 5d": {"electrons_per_atom": 2.7, "centre_eV": -2.33, "lower_mark_eV": -4.6, "upper_mark_eV": -0.5}, "La 4f": {"electrons_per_atom": 0.2, "centre_eV": -1.53, "lower_mark_eV": -3.5, "upper_mark_eV": -0.3}, "Co 3d": {"electrons_per_atom": 7.8, "centre_eV": -2.02, "lower_mark_eV": -3.4, "upper_mark_eV": -0.8}, "Fe 3d": {"electrons_per_atom": 6.7, "centre_eV": -2.63, "lower_mark_eV": -3.9, "upper_mark_eV": -0.8}}, "states_at_the_fermi_level_per_eV_per_atom": 0.86, "mean_states_per_eV_per_atom_in_ranges_from_the_fermi_level": {"−1.5 to 0 eV": 1.22, "−0.3 to 0 eV": 0.83, "0 to 0.3 eV": 0.95, "0 to 1.5 eV": 1.18}, "shares_at_the_fermi_level_percent": {"Fe 3d": 51, "La 5d": 20, "Co 3d": 10, "La 4f": 4, "the rest": 16}, "states_at_the_fermi_level_per_eV_per_atom_of_its_element": {"La 5d": 0.52, "La 4f": 0.096, "Co 3d": 0.5, "Fe 3d": 0.88}}, "structure": {"cell": {"a": 5.301, "c": 13.108}, "sites": [["La", "6c", 0, 0, 0.3739], ["Co", "3a", 0, 0, 0], ["Fe", "9d", 0.5, 0, 0.5]], "relaxed_in": "r²SCAN", "starting_structure": "a guess, made by putting other elements into a known structure and scaling its cell"}, "ground_state": {"method": "r²SCAN", "program": "our DFT code", "energy_above_hull_meV_per_atom": 271, "magnetic_order": "ferromagnetic"}, "notes_on_the_results": {"notes": ["Within 1.5 eV of the Fermi level the density of states, per eV and atom and averaged over about 0.1 eV, is highest (2.15) at −1.25 eV. It stays above half of that from −1.68 to −0.88 eV, which reaches beyond those 1.5 eV. Within 1.5 eV of the Fermi level it is lowest (0.79) at −0.25 eV."]}, "run_times": {"this_property": ["Our DFT code, r²SCAN single point with density of states (6 atoms, 8×8×8 k-mesh, 15×15×15 k-mesh for the density of states, spin-polarised): 32 s on 16 vCPUs (AMD EPYC)."]}}